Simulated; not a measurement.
{"conductor": "NiAl (CsCl type)", "boundary": "Σ17 (334)[1-10] symmetric tilt boundary", "disorientation_deg": 61.9, "series": ["The resistance of grain boundaries in NiAl (CsCl type): symmetric tilt about [1-10]", "The resistance of the Σ17 (334)[1-10] symmetric tilt boundary in cubic conductors"], "method": "Landauer transmission at zero bias between two semi-infinite perfect crystals, from plane-wave PAW DFT in our DFT code, in r²SCAN, PBEsol and LAK (the meta-GGA of Lebeda, Aschebrock and Kümmel), all on one structure. The junction's potential comes from a slab of 198 atoms, with about 15 Å or more of each crystal, k-points that span 38 Å or more, a Gaussian smearing of 0.1 eV and no search for lower electronic states. The program then solved that slab again with Fermi–Dirac occupations at 300 K, on k-points that it chose for an error of 1% in the resistance (88 inequivalent ones in r²SCAN, where the table of runs counts the first run's). Each crystal's potential comes from a bulk run of its own. The plane waves fade out smoothly around 480 eV in r²SCAN, 360 eV in PBEsol and 570 eV in LAK. The conductance per area, G, is averaged over the electrons' energies at 300 K, with the atoms at rest, and is summed over 246 inequivalent k-points in r²SCAN, which the program refined. With G₁ and G₂ the perfect crystals' ballistic conductances, the specific resistance is 1/G − (1/G₁ + 1/G₂)/2, a formula that takes the arriving electrons' directions to be randomised. 1 fΩ m² is 10⁻¹⁵ Ω m².", "structure_found_by": "The clean boundary is flat, ordered and at 0 K. 1,007 trials on interatomic potentials, ranked by the learned potential PET-MAD, proposed its forms, at the crystal's own composition. r²SCAN relaxed the best in a periodic bicrystal, whose boundaries are about 13 Å apart, and this is the lowest that ended soundly, or the simplest that ties with it. It was then set between two perfect crystals at r²SCAN's lattice, which were held at the offset of that bicrystal's grains, and r²SCAN relaxed the 19 Å between them again, in a slab with about 7 Å or more of each.", "tests": "On 15 ordered grain boundaries in 11 conductors, 25 Å of each crystal in the slab changed the resistance by at most 0.5%. Relaxing a region about 10 Å thicker around each of those boundaries changed its resistance by at most 2%. As a second code, SIESTA with TBtrans repeated 200 of our smaller ordered boundaries in PBEsol, on the same structures and by the same formula. Of those, 95 had a guest, and 183 were drawn at random. It gave no result on 2 more. Our DFT code's whole resistance differed from SIESTA's by a median 1.3%, and by at most 20%.", "lab_check": "We found no usable measurement of the resistance of a boundary or fault in such a compound. On elemental metals' clean boundaries this method missed its lab check, as in earlier studies, since real polycrystals resisted up to several times as much.", "results": {"r²SCAN": {"specific_resistance_fOhm_m2": 0.601, "conductance_per_fOhm_m2": 0.6525, "perfect_crystal's_ballistic_conductance_per_fOhm_m2": 1.07, "percent_of_channels_reflected": 39.2, "program's_estimate_of_the_k_sum's_error_in_the_conductance_percent": 0.7}, "PBEsol": {"specific_resistance_fOhm_m2": 0.579, "conductance_per_fOhm_m2": 0.6634, "perfect_crystal's_ballistic_conductance_per_fOhm_m2": 1.08, "percent_of_channels_reflected": 38.4, "program's_estimate_of_the_k_sum's_error_in_the_conductance_percent": 0.7}, "LAK": {"specific_resistance_fOhm_m2": 0.63, "conductance_per_fOhm_m2": 0.6397, "perfect_crystal's_ballistic_conductance_per_fOhm_m2": 1.07, "percent_of_channels_reflected": 40.3, "program's_estimate_of_the_k_sum's_error_in_the_conductance_percent": 0.7}}, "range_across_methods_as_percent_of_their_mean": 8.5, "resistivity_that_one_such_boundary_across_a_line_every_10_nm_would_add_uOhm_cm": {"r²SCAN": 6.01, "PBEsol": 5.79, "LAK": 6.3}, "copper_calculated_likewise": {"boundary": "Σ5 (210)[001] symmetric tilt boundary", "specific_resistance_fOhm_m2": {"r²SCAN": 0.142, "PBEsol": 0.14, "LAK": 0.146}, "this_boundary's_over_that": {"r²SCAN": 4.2, "PBEsol": 4.1, "LAK": 4.3}}, "the_boundary": {"about": "In r²SCAN, for the clean boundary in the periodic bicrystal. A bond joins unlike atoms within 3.1 Å. An atom is disturbed if its neighbours lie, as a root mean square, over a tenth of the shortest bond from their places in either grain.", "lattice_constants_A": [2.864, 2.864, 2.864], "energy_J_m2": 1.107, "excess_volume_A3_per_A2": 0.36, "repeat's_area_A2": 47.8, "the_boundary's_plane_is": "no mirror or glide plane", "disturbed_atoms_per_nm2": 43.9, "net_bonds_missing_per_nm2": 16.7, "shortest_distances_A": {"bicrystal": {"Al–Al": 2.66, "Al–Ni": 2.28, "Ni–Ni": 2.36}, "bulk": {"Al–Al": 2.86, "Al–Ni": 2.48, "Ni–Ni": 2.86}}}, "its_electrons": {"method": "r²SCAN", "percent_reflected_at_0.15_eV_below_the_Fermi_level_at_it_and_0.15_eV_above": [41, 39, 38]}, "structure": {"repeat_in_the_plane_A": [[4.05, 0.0, 0.0], [0.0, 11.8076, 0.0]], "lower_crystal": {"fills_the_heights_below_A": 3.402, "vectors_A": [[4.05, 0.0, 0.0], [0.0, 11.8076, 0.0], [-2.025, -3.4728, 0.4911]], "atoms_A": [["Ni", 0.0, 7.883, 3.648], ["Al", 0.0, 8.23, 6.103]]}, "atoms_between_A": [["Al", 2.025, 1.972, 3.639], ["Ni", 0.0, 7.885, 3.656], ["Al", 0.0, 10.315, 4.142], ["Ni", 2.025, 4.403, 4.138], ["Al", 2.025, 6.832, 4.638], ["Ni", 0.0, 0.932, 4.64], ["Al", 0.0, 3.361, 5.114], ["Ni", 2.025, 9.268, 5.094], ["Al", 2.025, 11.697, 5.632], ["Ni", 0.0, 5.778, 5.623], ["Al", 0.0, 8.213, 6.098], ["Ni", 2.025, 2.314, 6.072], ["Ni", 0.0, 10.649, 6.593], ["Al", 2.025, 4.757, 6.613], ["Al", 0.0, 1.262, 7.101], ["Ni", 2.025, 7.167, 7.109], ["Al", 2.025, 9.609, 7.533], ["Ni", 0.0, 3.714, 7.533], ["Al", 0.0, 6.133, 8.098], ["Ni", 2.025, 0.213, 8.147], ["Al", 2.025, 2.655, 8.476], ["Ni", 0.0, 8.581, 8.53], ["Al", 0.0, 11.011, 9.122], ["Ni", 2.025, 5.114, 9.145], ["Al", 2.025, 7.487, 9.518], ["Ni", 0.0, 1.626, 9.57], ["Ni", 2.025, 9.891, 9.93], ["Al", 0.0, 4.095, 10.028], ["Ni", 0.0, 6.472, 10.592], ["Al", 2.025, 0.534, 10.608], ["Ni", 2.025, 3.016, 10.756], ["Al", 0.0, 8.909, 10.934], ["Ni", 2.025, 7.814, 11.874], ["Al", 2.025, 5.37, 11.882], ["Al", 0.0, 2.186, 11.959], ["Ni", 0.0, 11.517, 12.076], ["Al", 2.025, 10.147, 12.437], ["Ni", 2.025, 3.222, 13.13], ["Ni", 0.0, 6.637, 13.175], ["Ni", 0.0, 9.097, 13.208], ["Al", 2.025, 0.833, 13.366], ["Al", 0.0, 4.298, 13.797], ["Al", 2.025, 7.852, 14.272], ["Ni", 0.0, 1.826, 14.382], ["Al", 0.0, 11.087, 14.646], ["Ni", 2.025, 5.363, 14.665], ["Al", 2.025, 2.897, 15.408], ["Ni", 0.0, 8.733, 15.54], ["Al", 0.0, 6.345, 15.702], ["Ni", 2.025, 0.456, 15.785], ["Al", 2.025, 9.84, 16.275], ["Ni", 0.0, 3.93, 16.307], ["Ni", 2.025, 7.388, 16.735], ["Al", 0.0, 1.478, 16.796], ["Ni", 0.0, 10.873, 17.215], ["Al", 2.025, 4.98, 17.233], ["Ni", 2.025, 2.518, 17.794], ["Al", 0.0, 8.425, 17.838], ["Ni", 0.0, 6.0, 18.194], ["Al", 2.025, 0.088, 18.248], ["Ni", 2.025, 9.477, 18.781], ["Al", 0.0, 3.577, 18.749], ["Al", 2.025, 7.033, 19.225], ["Ni", 0.0, 1.134, 19.237], ["Al", 0.0, 10.524, 19.718], ["Ni", 2.025, 4.599, 19.715], ["Al", 2.025, 2.181, 20.227], ["Ni", 0.0, 8.091, 20.243], ["Al", 0.0, 5.656, 20.69], ["Ni", 2.025, 11.564, 20.707], ["Al", 2.025, 9.133, 21.209], ["Ni", 0.0, 3.227, 21.209], ["Al", 0.0, 0.796, 21.695], ["Ni", 2.025, 6.703, 21.681]], "upper_crystal": {"fills_the_heights_above_A": 21.938, "vectors_A": [[-4.05, 0.0, 0.0], [0.0, -11.8076, 0.0], [2.025, 3.4728, 0.4911]], "atoms_A": [["Ni", 0.0, 3.924, 16.29], ["Al", 0.0, 3.577, 18.746]]}}, "run_times": ["r²SCAN relaxation between two leads, in our DFT code (130 atoms): 15 s on one H200.", "r²SCAN transmission in our DFT code (198 atoms): 263 s on one H200.", "PBEsol transmission in our DFT code (198 atoms): 211 s on one H200.", "LAK transmission in our DFT code (198 atoms): 323 s on one H200."]}